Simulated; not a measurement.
{"material": "amorphous HfSiO₄", "defect": "Sb in place of Hf", "method": "These results are calculated by density functional theory, in the hybrid HSE06 unless a key names another functional. The film is modelled by 6 periodic cells, with no surface, which were chosen from 8 for a low energy, a wide gap and few dangling bonds. First the learned potential PET-MAD-S 1.6 quenched them from the melt at about 70 K/ps, with springs to keep hot anions from pairing. r²SCAN then aged each by keeping whichever of over 100 local disturbances lowered it, and r²SCAN+rVV10 relaxed it to zero stress. Plain r²SCAN then relaxed its atoms once more. Each site is a random Hf atom of a cell. The film only relaxes about the defect, and isn't melted or annealed with it, so an impurity that was there during growth may be bonded otherwise. Our plane-wave PAW DFT code relaxed each charge at fixed volume and spin, first in r²SCAN (500 eV) from distorted starts and from the neighbouring charges' structures, and then in HSE06 (450 eV) from the best of those, at Γ. Spin–orbit coupling and zero-point motion are left out. Charged cells have Kumagai and Oba's correction, and vertical levels that of Gake et al., both in our own code, with the film's dielectric constants from perturbation theory in r²SCAN, at Γ in one to three of its cells.", "known_error": "In our tests, mostly on vacancies, H and main-group guests in oxides and nitrides, a site's thermodynamic level in HSE06 moved by 0.05 eV in VASP at the same structures (root mean square), by 0.2 in a cell four times as large, and by 0.2 with 60% more starts, which moved a mean of six sites by 0.1. Most hardly moved, and a few by 1 eV or more. Those starts moved HSE06's vertical levels by 0.4 eV, and formation energies in both HSE06 and r²SCAN by 0.2, apart from two sites in Si₃N₄. Where we compared them, HSE06's gaps of such cells lay from about 1.5 eV under measured ones (SiO₂ and AlN) to about 1 over (Nb₂O₅), so whether a level near an edge is in a real film's gap isn't settled.", "check_against_measurements": "In HSE06, eleven vertical levels in amorphous oxides were 0.9 eV from measured absorption, photoemission and detrapping energies (root mean square), which misses our bar of 0.6, though an absorption also has the attraction that these leave out. The error in a change was 1.2 eV, against 2.1 for predicting none. HSE06's thermodynamic levels in two silicate glasses failed against redox potentials in melts: under 80% of pairs were in order, and changes were worse than predicting none. A melt compensates each charge and these cells don't, and the errors follow the defect's charge, by about 1 eV for each unit.", "definitions": "A level is the Fermi level at which two relaxed charges are equal in energy, whatever barrier lies between them. A vertical level keeps the atoms of its first charge, and has no attraction between electron and hole. Each method's edges are its own highest filled and lowest empty levels of the same cell with nothing added. They can be tail states, and they and the film's own traps can lie on the miscoordinated atoms that a fast quench leaves. U is the level at which a charge gains an electron less that at which it loses one. It is given only at sites where every carrier is on or beside the defect, and the spin on the Sb changes in both steps with no bond between anions made or broken, so its mean needn't be the difference of the mean levels. A carrier counts as spread if under about half of it lies in a sphere of 15 atoms' volume. So small a cell can't hold a shallow, hydrogen-like state. A state with no unpaired electron is spin-restricted. Each method has its own state of each charge, which is the lowest that it found, except that one with a spread carrier has to be 0.7 eV lower to count, and one with a carrier trapped elsewhere 0.5 eV. Charges that weren't tried can be lower, as the film itself can trap further carriers. A bond is any contact within 0.45 Å of the covalent radii's sum that no third atom bridges at over 80°. Formation energies have the Fermi level at the method's own valence edge, and exchange atoms with rhombohedral Sb and hcp Hf. They leave out what the glass itself gained, where undoing the defect shows a gain. If the Sb held all the change, its formal valence would be the charge plus 4. An atom's spin or share is that in its Voronoi cell.", "charges_tried": ["+1", "0", "−1"], "site": "5 of 6", "place_angstrom": [8.92, 8.49, 11.28], "bonds_of_the_Hf_that_was_there_in_r2scan": "O at 1.92, O at 2.00, O at 2.17, O at 2.21, O at 2.22, O at 2.40 Å", "the_host_cells_atoms_by_number_of_bonds_in_r2scan": {"Hf": {"5": 5, "6": 9, "7": 4}, "O": {"2": 40, "3": 29, "4": 3}, "Si": {"4": 18}}, "structure_before_relaxing_made_from_the_r2scan_host": {"lattice_angstrom": [[11.917, 0.089, -0.048], [0.1, 10.959, -0.023], [-0.044, -0.022, 11.707]], "positions_angstrom": {"Hf1": [8.77, 1.28, 11.3], "Hf2": [3.52, 7.93, 1.06], "Hf3": [5.63, 10.28, 0.23], "Hf4": [7.26, 10.35, 9.0], "Hf5": [11.68, 1.98, 4.82], "Hf6": [3.83, 9.63, 4.35], "Hf7": [6.43, 8.06, 6.2], "Hf8": [4.87, 8.41, 9.19], "Hf9": [7.52, 6.52, 8.94], "Hf10": [10.15, 3.34, 2.2], "Hf11": [7.11, 8.44, 2.9], "Hf12": [7.24, 3.29, 9.19], "Hf13": [11.33, 5.19, 5.19], "Hf14": [0.29, 3.2, 10.49], "Hf15": [1.76, 10.79, 9.39], "Hf16": [0.06, 0.48, 0.44], "Hf17": [10.35, 4.05, 7.98], "O18": [3.36, 3.97, 8.41], "O19": [3.06, 6.53, 9.05], "O20": [10.43, 0.71, 10.25], "O21": [10.52, 1.32, 3.08], "O22": [12.01, 10.23, 8.63], "O23": [5.75, 6.94, 8.07], "O24": [9.33, 9.65, 9.22], "O25": [10.73, 4.71, 10.14], "O26": [1.11, 6.04, 4.98], "O27": [8.04, 8.33, 4.79], "O28": [8.25, 10.84, 2.82], "O29": [1.53, 7.56, 7.08], "O30": [10.36, 8.79, 5.96], "O31": [9.82, 6.41, 4.9], "O32": [5.85, 2.89, 10.71], "O33": [8.52, 4.91, 8.46], "O34": [10.9, 3.3, 6.06], "O35": [6.68, 6.6, 2.67], "O36": [0.69, 7.6, 9.62], "O37": [2.1, 0.93, 7.92], "O38": [6.04, 6.36, 5.38], "O39": [10.88, 8.17, 11.49], "O40": [10.05, 0.55, 7.5], "O41": [5.52, 9.01, 1.8], "O42": [1.62, 1.9, 5.44], "O43": [7.21, 8.32, 9.88], "O44": [6.12, 0.85, 1.35], "O45": [4.07, 4.96, 10.86], "O46": [11.17, 2.48, 0.46], "O47": [8.79, 6.39, 10.75], "O48": [5.72, 9.12, 4.58], "O49": [7.51, 0.25, 7.24], "O50": [1.34, 0.48, 1.91], "O51": [11.59, 3.72, 3.56], "O52": [8.39, 8.41, 1.4], "O53": [8.7, 1.75, 5.4], "O54": [8.72, 2.66, 7.79], "O55": [5.89, 9.38, 7.68], "O56": [8.45, 2.06, 1.49], "O57": [3.17, 10.62, 5.87], "O58": [5.26, 4.59, 3.55], "O59": [1.71, 7.49, 0.34], "O60": [3.64, 10.64, 0.53], "O61": [10.53, 9.63, 3.43], "O62": [11.61, 11.06, 5.31], "O63": [3.98, 2.03, 6.62], "O64": [7.8, 10.4, 11.31], "O65": [11.17, 5.58, 7.12], "O66": [5.84, 3.29, 7.88], "O67": [8.3, 7.44, 7.07], "O68": [1.64, 4.57, 10.28], "O69": [4.63, 8.21, 11.17], "O70": [11.74, 2.81, 8.69], "O71": [3.7, 0.37, 3.22], "O72": [0.91, 9.76, 11.18], "O73": [3.19, 7.84, 5.03], "O74": [5.96, 4.7, 0.99], "O75": [5.39, 10.35, 9.91], "O76": [4.39, 4.5, 6.05], "O77": [10.21, 10.81, 1.0], "O78": [7.63, 1.3, 9.68], "O79": [8.87, 3.71, 3.67], "O80": [2.84, 9.01, 8.9], "O81": [6.82, 2.05, 3.62], "O82": [2.78, 9.19, 2.49], "O83": [6.51, 5.19, 10.09], "O84": [8.66, 3.46, 10.85], "O85": [9.91, 4.9, 1.0], "O86": [6.94, 3.88, 5.46], "O87": [0.75, 8.63, 4.77], "O88": [1.23, 1.33, 10.74], "O89": [4.13, 6.35, 1.94], "Si90": [8.7, 1.27, 6.96], "Si91": [7.29, 1.24, 2.34], "Si92": [7.84, 2.89, 4.58], "Si93": [0.51, 8.15, 11.15], "Si94": [2.66, 1.13, 6.41], "Si95": [5.55, 4.38, 11.16], "Si96": [5.65, 4.84, 5.11], "Si97": [10.5, 10.73, 8.84], "Si98": [9.23, 7.66, 5.71], "Si99": [9.9, 10.86, 2.62], "Si100": [9.46, 4.92, 11.15], "Si101": [11.31, 9.56, 4.89], "Si102": [1.93, 7.63, 8.61], "Si103": [4.38, 3.44, 7.26], "Si104": [5.5, 5.56, 2.29], "Si105": [2.92, 10.8, 1.99], "Si106": [3.04, 4.97, 9.63], "Si107": [1.69, 7.47, 5.45], "Sb108": [8.92, 8.49, 11.28]}}, "gap_in_hse06_ev": 5.92, "gap_in_r2scan_ev": 4.71, "levels": [{"charges": "+1/0", "above_valence_edge_in_hse06_ev": 2.6, "below_conduction_edge_in_hse06_ev": 3.32, "above_valence_edge_in_r2scan_ev": 1.69}, {"charges": "0/−1", "above_valence_edge_in_hse06_ev": 1.62, "below_conduction_edge_in_hse06_ev": 4.3, "above_valence_edge_in_r2scan_ev": 0.91}, {"charges": "+1/−1", "above_valence_edge_in_hse06_ev": 2.11, "below_conduction_edge_in_hse06_ev": 3.81, "above_valence_edge_in_r2scan_ev": 1.3}], "vertical_levels": [{"from_charge": "+1", "to_charge": "0", "above_valence_edge_in_hse06_ev": 4.53, "below_conduction_edge_in_hse06_ev": 1.39}, {"from_charge": "0", "to_charge": "+1", "above_valence_edge_in_hse06_ev": 0.66, "below_conduction_edge_in_hse06_ev": 5.26}, {"from_charge": "0", "to_charge": "−1", "above_valence_edge_in_hse06_ev": 3.42, "below_conduction_edge_in_hse06_ev": 2.5}, {"from_charge": "−1", "to_charge": "0", "above_valence_edge_in_hse06_ev": 0.43, "below_conduction_edge_in_hse06_ev": 5.49}], "u_by_charge_in_hse06_ev": {"0": -0.97}, "states_in_hse06": [{"charge": "+1", "unpaired_electrons": 0, "lowest_of_the_charges_tried_at_fermi_levels": "below 2.11 eV", "formation_energy_in_r2scan_ev": 6.27, "correction_included_in_hse06_ev": 0.08, "bonds_of_the_added_Sb": "O at 1.88, O at 1.92, O at 2.00, O at 2.01, O at 2.11, O at 2.35 Å", "unpaired_electrons_tried_in_either_method": [0], "starts": {"HSE06": 1, "r²SCAN": 7}, "largest_force_ev_per_angstrom": 0.034, "relaxed_positions_of_atoms_that_moved_over_0.15_angstrom": {"Hf2": [3.34, 7.85, 1.05], "Hf3": [5.44, 10.33, 0.27], "O24": [9.34, 9.52, 9.16], "O44": [6.24, 0.83, 1.24], "O52": [8.38, 8.29, 1.3], "O59": [1.51, 7.44, 0.38], "O60": [3.56, 10.82, 0.54], "O64": [8.06, 10.31, 11.25], "O69": [4.44, 8.29, 11.19]}}, {"charge": "0", "unpaired_electrons": 1, "carriers": "on or beside the defect", "formation_energy_in_r2scan_ev": 7.96, "bonds_of_the_added_Sb": "O at 1.89, O at 2.02, O at 2.10, O at 2.29, O at 2.40 Å", "atoms_with_most_spin": [{"atom": "Sb108", "spin": 0.34}, {"atom": "O39", "spin": 0.17, "from_the_added_atom_angstrom": 2.0, "bonds": "Si at 1.61, Sb at 2.02 Å"}, {"atom": "O64", "spin": 0.11, "from_the_added_atom_angstrom": 2.4, "bonds": "Hf at 2.10, Hf at 2.24, Sb at 2.40, Hf at 2.41 Å"}, {"atom": "O43", "spin": 0.11, "from_the_added_atom_angstrom": 2.3, "bonds": "Hf at 2.04, Hf at 2.25, Sb at 2.29, Hf at 2.51 Å"}], "unpaired_electrons_tried_in_either_method": [1], "starts": {"HSE06": 1, "r²SCAN": 12}, "largest_force_ev_per_angstrom": 0.008, "relaxed_positions_of_atoms_that_moved_over_0.15_angstrom": {"O24": [9.28, 9.76, 8.98], "O39": [10.96, 7.94, 11.71], "O40": [10.08, 0.7, 7.43], "Sb108": [9.02, 8.39, 11.35]}}, {"charge": "−1", "unpaired_electrons": 0, "carriers": "on or beside the defect", "lowest_of_the_charges_tried_at_fermi_levels": "above 2.11 eV", "formation_energy_in_r2scan_ev": 8.87, "correction_included_in_hse06_ev": 0.24, "bonds_of_the_added_Sb": "O at 1.91, O at 1.99, O at 2.12 Å", "unpaired_electrons_tried_in_either_method": [0, 2], "starts": {"HSE06": 1, "r²SCAN": 17}, "largest_force_ev_per_angstrom": 0.026, "relaxed_positions_of_atoms_that_moved_over_0.15_angstrom": {"Hf2": [3.73, 8.04, 1.05], "Hf3": [5.71, 10.33, 0.1], "Hf4": [7.23, 10.48, 8.87], "Hf9": [7.52, 6.67, 8.99], "O24": [9.17, 9.83, 8.85], "O33": [8.58, 5.04, 8.56], "O39": [11.22, 7.69, 11.96], "O40": [10.08, 0.8, 7.44], "O41": [5.72, 9.0, 1.66], "O43": [7.02, 8.48, 9.72], "O49": [7.46, 0.45, 7.13], "O52": [8.71, 8.25, 1.63], "O53": [8.78, 1.86, 5.33], "O54": [8.69, 2.87, 7.66], "O55": [5.86, 9.46, 7.52], "O59": [2.01, 7.51, 0.26], "O64": [7.64, 10.66, 11.27], "O69": [4.71, 8.3, 11.09], "O72": [0.77, 9.67, 11.16], "O75": [5.31, 10.49, 9.8], "O78": [7.71, 1.42, 9.53], "Si90": [8.69, 1.43, 6.91], "Si93": [0.65, 8.02, 11.25], "Si97": [10.42, 10.82, 8.72], "Sb108": [9.37, 8.31, 11.57]}}]}